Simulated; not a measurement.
{"formula": "Li2YReN4", "space_group": "C2", "property": "band gap", "method": {"name": "HSE06, without phonons or spin–orbit coupling, but for the values that name the coupling", "program": "dft", "known_error": "In our tests on 150 semiconductors to which it gave 1 to 4 eV, HSE06 missed the measured gap by 0.3 eV on average, and was up to about 1 eV too narrow in ionic ones."}, "notes": ["HSE06's band edges were sought on its k-mesh, at points where the ground state's bands lie at or near their edges, and where its own levels pointed to a narrower gap. So a place that symmetry doesn't fix is usually taken from those bands, and is only rough.", "The change that spin–orbit coupling makes to the gap is from HSE06 made self-consistent with it.", "Coordinates of k are in the reciprocal axes of the conventional cell."], "structure": {"cell": {"a": 10.975, "b": 6.926, "c": 7.801, "beta": 130.34}, "sites": [["Li", "4c", 0.0555, 0, 0.3168], ["Li", "4c", 0.2482, 0.759, 0.8201], ["Y", "4c", 0.0501, 0.5025, 0.3131], ["Re", "4c", 0.2429, 0.25, 0.8318], ["N", "4c", 0.0828, 0.2274, 0.8384], ["N", "4c", 0.0831, 0.7705, 0.875], ["N", "4c", 0.1991, 0.4798, 0.6871], ["N", "4c", 0.2466, 0.0384, 0.6937]], "relaxed_in": "r²SCAN", "starting_structure": "a calculated one from the Alexandria database"}, "values": {"band_gap_eV": 3.36, "gap_type": "indirect", "valence_top_at": "Γ", "conduction_bottom_at": "near k = (0.54, 0, −0.63)", "least_direct_gap_eV": 3.61, "least_direct_gap_at": "near k = (0.44, 0, −0.51)", "band_gap_with_spin_orbit_eV": 3.32, "least_direct_gap_with_spin_orbit_eV": 3.57}, "ground_state": {"method": "r²SCAN", "program": "dft", "energy_above_hull_meV_per_atom": 80, "band_gap_eV": 2.67, "band_gap_with_spin_orbit_eV": 2.63, "magnetic_order": "none"}, "run_times": {"this_property": ["HSE06 single point with band energies, 2 runs (16 atoms): 19 s (16 k-points, bands at 2 k-points) and 34 s (45 k-points, bands at 8 k-points) on 16 vCPUs (Intel Xeon).", "HSE06+SOC single point with band energies (16 atoms, 16 k-points, bands at 2 k-points): 69 s on 16 vCPUs (Intel Xeon).", "Together these used 33 vCPU-minutes."]}}